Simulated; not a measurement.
{"formula": "CuP2O6", "space_group": "C2/c", "property": "electric field gradients and quadrupole couplings", "method": {"name": "r²SCAN+U (U = 3 eV on Cu)", "program": "dft", "known_error": "In our tests on 74 crystals, none a known magnet or with a U, 83 quadrupole couplings lay typically 10% from the measured ones, but small ones can be far off, and in four salts with nearly degenerate d orbitals Fe's Mössbauer splittings were mostly 1.6 to 3 times too large."}, "notes": ["The gradients are for atoms at rest. Vzz is the tensor's principal value of largest size. A coupling is the size of eQVzz/h, for the isotope's tabulated quadrupole moment Q (Stone, IAEA, INDC(NDS)-0833, 2021). A site's number counts its element's sites in the structure's order.", "The gradients are those of the magnetic state, whose order, uneven filling of the orbitals or slight distortion can give a site a gradient or an asymmetry that the structure's symmetry forbids. Where it makes a site's atoms differ, the largest is given. An NQR line leaves out the hyperfine field of that order, which would split it.", "The remaining notes are on the crystal's structure and ground state.", "A crystal with this formula and space group has been made, but this one began from another, predicted structure, and needn't have the same arrangement of atoms.", "In our tests on ten oxides and oxychlorides of divalent Cu, the gap in r²SCAN with a U missed measured ones by 0.4 eV on average, and was from 1.0 too narrow to 0.4 too wide.", "r²SCAN+U can choose the wrong magnetic order, or give one to a crystal that really has none."], "caution": "The crystal's structure or ground state is in some doubt; see the notes after the results.", "structure": {"cell": {"a": 10.629, "b": 11.348, "c": 4.659, "beta": 112.87}, "sites": [["Cu", "4e", 0, 0.2084, 0.25], ["P", "8f", 0.213, 0.4224, 0.5229], ["O", "8f", 0.1247, 0.3204, 0.5209], ["O", "8f", 0.1364, 0.0897, 0.3183], ["O", "8f", 0.168, 0.4658, 0.1719]], "relaxed_in": "r²SCAN+U (U = 3 eV on Cu)", "starting_structure": "a calculated one from the Alexandria database"}, "values": {"sites": {"Cu": {"Vzz_1e21_V_per_m2": -16.3, "asymmetry": 0.03, "Vzz_axis": "at 75° to its shortest bond (to O)", "isotope": "63Cu", "quadrupole_coupling_size_MHz": 86.7, "highest_NQR_line_MHz": 43.4}, "P": {"Vzz_1e21_V_per_m2": -6.64, "asymmetry": 0.62}, "O1": {"Vzz_1e21_V_per_m2": 10.2, "asymmetry": 0.42, "isotope": "17O", "quadrupole_coupling_size_MHz": 6.32, "highest_NQR_line_MHz": 1.83}, "O2": {"Vzz_1e21_V_per_m2": 9.78, "asymmetry": 0.15, "isotope": "17O", "quadrupole_coupling_size_MHz": 6.05, "highest_NQR_line_MHz": 1.81}, "O3": {"Vzz_1e21_V_per_m2": 13.5, "asymmetry": 0.43, "isotope": "17O", "quadrupole_coupling_size_MHz": 8.39, "highest_NQR_line_MHz": 2.43}}}, "ground_state": {"method": "r²SCAN+U", "program": "dft", "energy_above_hull_meV_per_atom": 35, "magnetic_order": "antiferromagnetic"}, "notes_on_the_results": {"notes": ["By Löwdin's projections, Cu's d orbitals hold 9.18 electrons, and dxy + dx²−y² − (dxz + dyz)/2 − dz² is −0.73, with z along the axis of Vzz. These counts move charge from anions to cations, so they compare only between sites with like neighbours, and to about 0.03 electron. A positive imbalance makes Vzz more positive, but uneven p orbitals, which aren't counted, often outweigh it.", "The remaining notes are on the crystal's structure and ground state.", "The crystal lies 35 meV per atom above another structure of this formula, a measured one (COD 1007060) in space group C2/c too but with its atoms arranged differently.", "The electrons with a U may settle in several states, and this is the lowest that a search found in this cell."]}, "run_times": {"this_property": ["r²SCAN+U single point with electric field gradients (18 atoms, 144 k-points, spin-polarised): 32 s on 16 vCPUs (AMD EPYC).", "r²SCAN+U single point (18 atoms, 144 k-points, spin-polarised): 39 s on 16 vCPUs (AMD EPYC).", "Together these used 19 vCPU-minutes."]}}